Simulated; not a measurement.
{"formula": "MgIr4Sn6", "space_group": "I-42m", "property": "relaxed structure and formation energy", "method": {"name": "r²SCAN", "program": "our DFT code", "known_error": "On alloys and other crystals with few anions or none in our tests, it missed measured formation enthalpies by 0.05 eV per atom and volumes by 1.5% on average. Its competing phases and elements may have used any of our builds. Put on one zero, their energies agreed within 0.13 meV per atom in nine of ten, but about one magnetic run in fifty ended in another state."}, "notes": ["A learned potential took the relaxation's first steps, and DFT finished it. No distortion of lower symmetry was looked for, except any that an order of spins or orbitals brings, so the crystal may be unstable against one.", "The values with spin–orbit coupling rest on a further run, with no atom moved. All the others leave it out. In our tests on six compounds, our DFT code and VASP differed by 0.01 eV per atom on average in the coupling's effect on the formation energy.", "The hull is built from a list of measured and predicted phases of these elements, in the same method. Most of those were relaxed by a learned potential and then loosely by DFT, which in a few left the potential's cell as it was.", "In our tests the cohesive energies of 22 transition metals missed by 0.4 eV per atom on average, and a compound carries its elements' errors in proportion.", "The states at the Fermi level are averaged over about 0.1 eV.", "A label such as Sn1 counts that element's sites, in the structure's order.", "The formation energy is relative to hcp Mg, fcc Ir and grey Sn.", "Our list of phases has no other structure of this formula, so none was compared.", "r²SCAN puts grey tin, the reference for Sn, about 0.1 eV per atom too far below white tin, the metal (against the real difference in Mehl et al., arXiv:2010.07168). So a metal's formation energy can be about 0.1 eV too high for each Sn atom, as our fit to measured intermetallics also finds, with a wide scatter. That changes its energy above the hull only where elemental Sn is a competing phase."], "values": {"formation_energy_eV_per_atom": -0.309, "energy_above_hull_meV_per_atom": 23, "cohesive_energy_eV_per_atom": 4.83, "band_gap_eV": 0.0, "states_at_fermi_level_per_eV_per_atom": 0.18, "unenhanced_sommerfeld_coefficient_mJ_per_K2_per_mol_of_atoms": 0.41, "density_g_per_cm3": 10.76, "volume_Å3_per_atom": 21.11, "magnetic_order": "none", "formation_energy_with_spin_orbit_eV_per_atom": -0.288, "band_gap_with_spin_orbit_eV": 0.0, "states_at_fermi_level_with_spin_orbit_per_eV_per_atom": 0.17, "dimensions_of_bonding": 3, "is_polar": false, "nearest_neighbours_Å": {"Ir–Sn": 2.58, "Mg–Ir": 3.13}, "neighbours": {"Mg": "4 Ir at 3.13 Å and 8 Sn (4 at 3.26 and 4 at 3.46 Å) [4 more Sn at 3.88 Å]", "Ir": "6 Sn at 2.58 to 2.76 Å, 2 Ir at 3.01 Å and 1 Mg at 3.13 Å", "Sn1": "4 Ir at 2.62 Å, 4 Sn at 3.28 Å and 2 Mg at 3.46 Å", "Sn2": "4 Ir (1 at 2.58, 2 at 2.72 and 1 at 2.76 Å), 3 Sn (1 at 3.12 and 2 at 3.28 Å) and 1 Mg at 3.26 Å [1 more Mg at 3.88 Å]"}, "lowest_mixture_of_other_formulas": [{"formula": "IrSn2", "space_group": "Fm-3m", "share_of_atoms": 0.75, "formation_energy_eV_per_atom": -0.298, "structure_is_from": "the Materials Project"}, {"formula": "Mg2Ir3Sn", "space_group": "P-3m1", "share_of_atoms": 0.204, "formation_energy_eV_per_atom": -0.427, "structure_is_by_analogy": true}, {"formula": "Mg2IrSn", "space_group": "P6_3/mmc", "share_of_atoms": 0.045, "formation_energy_eV_per_atom": -0.452, "structure_is_from": "OQMD"}], "energy_above_that_mixture_meV_per_atom": 23}, "structure": {"cell": {"a": 6.912, "c": 9.723}, "sites": [["Mg", "2a", 0, 0, 0], ["Ir", "8i", 0.1888, 0.1888, 0.4233], ["Sn", "4c", 0, 0.5, 0], ["Sn", "8i", 0.1597, 0.1597, 0.7055]], "relaxed_in": "r²SCAN", "before_relaxation": {"source": "a calculated one from the Alexandria database", "space_group": "I-42m", "cell": {"a": 6.969, "c": 9.798}, "sites": [["Mg", "2a", 0, 0, 0], ["Ir", "8i", 0.1876, 0.1876, 0.4242], ["Sn", "4c", 0, 0.5, 0], ["Sn", "8i", 0.16, 0.16, 0.7072]]}}, "notes_on_the_results": {"notes": ["The relaxed crystal is itself among the listed phases, one from Alexandria.", "No lower state came from starting with parallel spins."]}, "run_times": {"relaxation_and_ground_state": ["The learned potential PET-MAD, first guess at the structure, which DFT may not use (11 atoms): 13 s on 4 vCPUs (AMD EPYC).", "Our DFT code, r²SCAN single point, 5 runs (11 atoms): from 14 s (5×5×5 k-mesh, light settings) to 31 s (7×7×7 k-mesh) on 4 vCPUs (AMD EPYC), summing to 1.8 min.", "Our DFT code, r²SCAN relaxation (11 atoms, 192 k-points, 6 steps): 14 s on 16 vCPUs (AMD EPYC).", "Our DFT code, r²SCAN single point with band energies (11 atoms, 192 k-points, bands at 106 k-points): 18 s on 16 vCPUs (AMD EPYC).", "Our DFT code, r²SCAN single point with density of states (11 atoms, 75 k-points, 600-point k-mesh for the density of states): 26 s on 4 vCPUs (AMD EPYC).", "Our DFT code, r²SCAN+SOC single point with density of states (11 atoms, 75 k-points, 600-point k-mesh for the density of states): 26 s on 16 vCPUs (AMD EPYC).", "Together these used 25 vCPU-minutes."]}}